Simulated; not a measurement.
{"series": "HCl splitting across the bonds of organosilicate glass (SiCOH) with one methyl group to three Si", "what_changes": "the bond", "about": "These values are gathered from the members' own records, and the series may have further members that aren't given here. A pair of members is compared in the methods that have both. The methods disagree on it if two put it in opposite orders, each by more than any stated margin, and it's otherwise too close to tell if one is within that margin. Signs are counted likewise. A percentage is null where the mean size is within the margin. Agreement between methods doesn't show that they're right.", "quantities": [{"quantity": "the lowest top over the free gas, in eV", "methods_and_checks": ["Plane-wave PAW DFT in VASP 6.6.1, at Γ, in periodic amorphous cells with no surface, which a learned potential quenched or annealed and DFT relaxed. The learned potential PET-MAD searched the bonds, and r²SCAN+rVV10 repeated a few. The other methods are single points at its structures. A molecule H–Y splits across a bond M–X, to give M–Y and X–H. It reacts, with no second one to help it, and energies have no zero-point term. A top is a path's highest saddle, and its barrier counts from the lowest minimum found before it, inside the film. A lowest value is among the few bonds that DFT repeated, and a typical one is a mean over about three near the potential's median. Energies over the free gas include the strain of making room in a cell of fixed volume, which a surface would spare, and which can outweigh the bonds' own energies in a dense film or for a large molecule. At a metal, Y usually ends among several cations, of which M is only one and needn't be the nearest, so a film's different bonds can give much the same products. In a silicate X may have no second Si, so that the reaction there cuts no bridge between two Si. These reactions missed our thin check against measurements: the lowest energies of reaction were about 1.1 eV (530%) too low, the measured ones lay between our lowest and typical ones, and one of three orders was wrong. In small molecules all four functionals put such tops about 0.2 eV (15%) under CCSD(T)'s, so their agreement doesn't bound the error. A typical value is also unsure by about 0.2 eV (11 to 27%), from the choice of bonds. In films with a metal, a harder search moved values by up to 0.4 eV (about half their size), and a large molecule's typical ones by far more."], "members": [{"member": "Si–CH₃", "r²SCAN+rVV10": 1.49, "r²SCAN": 1.7, "rev-vdW-DF2": 1.47, "PBE0-D3(BJ)": 1.59}, {"member": "Si–O", "r²SCAN+rVV10": 0.76, "r²SCAN": 0.99, "rev-vdW-DF2": 0.78, "PBE0-D3(BJ)": 0.78}], "agreement": {"margin": 0.1, "all methods": {"on_each_member's_sign": {"agree": 2, "disagree": 0}, "on_each_pair's_order": {"agree": 1, "disagree": 0}}, "r²SCAN against r²SCAN+rVV10": {"on_each_member's_sign": {"agree": 2, "disagree": 0}, "on_each_pair's_order": {"agree": 1, "disagree": 0}, "mean_difference": 0.22, "mean_absolute_difference_as_percent_of_the_mean_size": 19.6, "mean_absolute_difference_in_changes_between_members_as_percent_of_their_mean_size": 2.7}, "rev-vdW-DF2 against r²SCAN+rVV10": {"on_each_member's_sign": {"agree": 2, "disagree": 0}, "on_each_pair's_order": {"agree": 1, "disagree": 0}, "mean_difference": 0.0, "mean_absolute_difference_as_percent_of_the_mean_size": 1.8, "mean_absolute_difference_in_changes_between_members_as_percent_of_their_mean_size": 5.5}, "PBE0-D3(BJ) against r²SCAN+rVV10": {"on_each_member's_sign": {"agree": 2, "disagree": 0}, "on_each_pair's_order": {"agree": 1, "disagree": 0}, "mean_difference": 0.06, "mean_absolute_difference_as_percent_of_the_mean_size": 5.3, "mean_absolute_difference_in_changes_between_members_as_percent_of_their_mean_size": 11.0}}}, {"quantity": "the barrier at the bond with the lowest top, in eV", "methods_and_checks": ["Plane-wave PAW DFT in VASP 6.6.1, at Γ, in periodic amorphous cells with no surface, which a learned potential quenched or annealed and DFT relaxed. The learned potential PET-MAD searched the bonds, and r²SCAN+rVV10 repeated a few. The other methods are single points at its structures. A molecule H–Y splits across a bond M–X, to give M–Y and X–H. It reacts, with no second one to help it, and energies have no zero-point term. A top is a path's highest saddle, and its barrier counts from the lowest minimum found before it, inside the film. A lowest value is among the few bonds that DFT repeated, and a typical one is a mean over about three near the potential's median. Energies over the free gas include the strain of making room in a cell of fixed volume, which a surface would spare, and which can outweigh the bonds' own energies in a dense film or for a large molecule. At a metal, Y usually ends among several cations, of which M is only one and needn't be the nearest, so a film's different bonds can give much the same products. In a silicate X may have no second Si, so that the reaction there cuts no bridge between two Si. These reactions missed our thin check against measurements: the lowest energies of reaction were about 1.1 eV (530%) too low, the measured ones lay between our lowest and typical ones, and one of three orders was wrong. In small molecules all four functionals put such tops about 0.2 eV (15%) under CCSD(T)'s, so their agreement doesn't bound the error. A typical value is also unsure by about 0.2 eV (11 to 27%), from the choice of bonds. In films with a metal, a harder search moved values by up to 0.4 eV (about half their size), and a large molecule's typical ones by far more."], "members": [{"member": "Si–CH₃", "r²SCAN+rVV10": 1.95, "r²SCAN": 1.94, "rev-vdW-DF2": 1.89, "PBE0-D3(BJ)": 2.02}, {"member": "Si–O", "r²SCAN+rVV10": 1.16, "r²SCAN": 1.21, "rev-vdW-DF2": 1.2, "PBE0-D3(BJ)": 1.2}], "agreement": {"margin": 0.1, "all methods": {"on_each_member's_sign": {"agree": 2, "disagree": 0}, "on_each_pair's_order": {"agree": 1, "disagree": 0}}, "r²SCAN against r²SCAN+rVV10": {"on_each_member's_sign": {"agree": 2, "disagree": 0}, "on_each_pair's_order": {"agree": 1, "disagree": 0}, "mean_difference": 0.02, "mean_absolute_difference_as_percent_of_the_mean_size": 1.9, "mean_absolute_difference_in_changes_between_members_as_percent_of_their_mean_size": 7.6}, "rev-vdW-DF2 against r²SCAN+rVV10": {"on_each_member's_sign": {"agree": 2, "disagree": 0}, "on_each_pair's_order": {"agree": 1, "disagree": 0}, "mean_difference": -0.01, "mean_absolute_difference_as_percent_of_the_mean_size": 3.2, "mean_absolute_difference_in_changes_between_members_as_percent_of_their_mean_size": 12.7}, "PBE0-D3(BJ) against r²SCAN+rVV10": {"on_each_member's_sign": {"agree": 2, "disagree": 0}, "on_each_pair's_order": {"agree": 1, "disagree": 0}, "mean_difference": 0.055, "mean_absolute_difference_as_percent_of_the_mean_size": 3.5, "mean_absolute_difference_in_changes_between_members_as_percent_of_their_mean_size": 3.8}}}, {"quantity": "the lowest energy of reaction, in eV", "methods_and_checks": ["Plane-wave PAW DFT in VASP 6.6.1, at Γ, in periodic amorphous cells with no surface, which a learned potential quenched or annealed and DFT relaxed. The learned potential PET-MAD searched the bonds, and r²SCAN+rVV10 repeated a few. The other methods are single points at its structures. A molecule H–Y splits across a bond M–X, to give M–Y and X–H. It reacts, with no second one to help it, and energies have no zero-point term. A top is a path's highest saddle, and its barrier counts from the lowest minimum found before it, inside the film. A lowest value is among the few bonds that DFT repeated, and a typical one is a mean over about three near the potential's median. Energies over the free gas include the strain of making room in a cell of fixed volume, which a surface would spare, and which can outweigh the bonds' own energies in a dense film or for a large molecule. At a metal, Y usually ends among several cations, of which M is only one and needn't be the nearest, so a film's different bonds can give much the same products. In a silicate X may have no second Si, so that the reaction there cuts no bridge between two Si. These reactions missed our thin check against measurements: the lowest energies of reaction were about 1.1 eV (530%) too low, the measured ones lay between our lowest and typical ones, and one of three orders was wrong. In small molecules all four functionals put such tops about 0.2 eV (15%) under CCSD(T)'s, so their agreement doesn't bound the error. A typical value is also unsure by about 0.2 eV (11 to 27%), from the choice of bonds. In films with a metal, a harder search moved values by up to 0.4 eV (about half their size), and a large molecule's typical ones by far more."], "members": [{"member": "Si–CH₃", "r²SCAN+rVV10": -1.03, "r²SCAN": -1.04, "rev-vdW-DF2": -0.95, "PBE0-D3(BJ)": -0.98}, {"member": "Si–O", "r²SCAN+rVV10": -0.39, "r²SCAN": -0.22, "rev-vdW-DF2": -0.35, "PBE0-D3(BJ)": -0.44}], "agreement": {"margin": 0.1, "all methods": {"on_each_member's_sign": {"agree": 2, "disagree": 0}, "on_each_pair's_order": {"agree": 1, "disagree": 0}}, "r²SCAN against r²SCAN+rVV10": {"on_each_member's_sign": {"agree": 2, "disagree": 0}, "on_each_pair's_order": {"agree": 1, "disagree": 0}, "mean_difference": 0.08, "mean_absolute_difference_as_percent_of_the_mean_size": 12.7, "mean_absolute_difference_in_changes_between_members_as_percent_of_their_mean_size": 28.1}, "rev-vdW-DF2 against r²SCAN+rVV10": {"on_each_member's_sign": {"agree": 2, "disagree": 0}, "on_each_pair's_order": {"agree": 1, "disagree": 0}, "mean_difference": 0.06, "mean_absolute_difference_as_percent_of_the_mean_size": 8.5, "mean_absolute_difference_in_changes_between_members_as_percent_of_their_mean_size": 6.3}, "PBE0-D3(BJ) against r²SCAN+rVV10": {"on_each_member's_sign": {"agree": 2, "disagree": 0}, "on_each_pair's_order": {"agree": 1, "disagree": 0}, "mean_difference": 0.0, "mean_absolute_difference_as_percent_of_the_mean_size": 7.0, "mean_absolute_difference_in_changes_between_members_as_percent_of_their_mean_size": 15.6}}}, {"quantity": "a typical top over the free gas, in eV", "methods_and_checks": ["Plane-wave PAW DFT in VASP 6.6.1, at Γ, in periodic amorphous cells with no surface, which a learned potential quenched or annealed and DFT relaxed. The learned potential PET-MAD searched the bonds, and r²SCAN+rVV10 repeated a few. The other methods are single points at its structures. A molecule H–Y splits across a bond M–X, to give M–Y and X–H. It reacts, with no second one to help it, and energies have no zero-point term. A top is a path's highest saddle, and its barrier counts from the lowest minimum found before it, inside the film. A lowest value is among the few bonds that DFT repeated, and a typical one is a mean over about three near the potential's median. Energies over the free gas include the strain of making room in a cell of fixed volume, which a surface would spare, and which can outweigh the bonds' own energies in a dense film or for a large molecule. At a metal, Y usually ends among several cations, of which M is only one and needn't be the nearest, so a film's different bonds can give much the same products. In a silicate X may have no second Si, so that the reaction there cuts no bridge between two Si. These reactions missed our thin check against measurements: the lowest energies of reaction were about 1.1 eV (530%) too low, the measured ones lay between our lowest and typical ones, and one of three orders was wrong. In small molecules all four functionals put such tops about 0.2 eV (15%) under CCSD(T)'s, so their agreement doesn't bound the error. A typical value is also unsure by about 0.2 eV (11 to 27%), from the choice of bonds. In films with a metal, a harder search moved values by up to 0.4 eV (about half their size), and a large molecule's typical ones by far more."], "members": [{"member": "Si–CH₃", "note": "It's over 3 bonds.", "r²SCAN+rVV10": 1.71, "r²SCAN": 1.96, "rev-vdW-DF2": 1.74, "PBE0-D3(BJ)": 1.82}, {"member": "Si–O", "note": "It's over 3 bonds. A doubt at one of them: The path's stretches weren't all joined by saddles' own descents, so it may have a further hump.", "r²SCAN+rVV10": 1.46, "r²SCAN": 1.71, "rev-vdW-DF2": 1.42, "PBE0-D3(BJ)": 1.49}], "agreement": {"margin": 0.1, "all methods": {"on_each_member's_sign": {"agree": 2, "disagree": 0}, "on_each_pair's_order": {"agree": 1, "disagree": 0}}, "r²SCAN against r²SCAN+rVV10": {"on_each_member's_sign": {"agree": 2, "disagree": 0}, "on_each_pair's_order": {"agree": 1, "disagree": 0}, "mean_difference": 0.25, "mean_absolute_difference_as_percent_of_the_mean_size": 15.8, "mean_absolute_difference_in_changes_between_members_as_percent_of_their_mean_size": 0.0}, "rev-vdW-DF2 against r²SCAN+rVV10": {"on_each_member's_sign": {"agree": 2, "disagree": 0}, "on_each_pair's_order": {"agree": 1, "disagree": 0}, "mean_difference": -0.005, "mean_absolute_difference_as_percent_of_the_mean_size": 2.2, "mean_absolute_difference_in_changes_between_members_as_percent_of_their_mean_size": 28.0}, "PBE0-D3(BJ) against r²SCAN+rVV10": {"on_each_member's_sign": {"agree": 2, "disagree": 0}, "on_each_pair's_order": {"agree": 1, "disagree": 0}, "mean_difference": 0.07, "mean_absolute_difference_as_percent_of_the_mean_size": 4.4, "mean_absolute_difference_in_changes_between_members_as_percent_of_their_mean_size": 32.0}}}, {"quantity": "a typical barrier, in eV", "methods_and_checks": ["Plane-wave PAW DFT in VASP 6.6.1, at Γ, in periodic amorphous cells with no surface, which a learned potential quenched or annealed and DFT relaxed. The learned potential PET-MAD searched the bonds, and r²SCAN+rVV10 repeated a few. The other methods are single points at its structures. A molecule H–Y splits across a bond M–X, to give M–Y and X–H. It reacts, with no second one to help it, and energies have no zero-point term. A top is a path's highest saddle, and its barrier counts from the lowest minimum found before it, inside the film. A lowest value is among the few bonds that DFT repeated, and a typical one is a mean over about three near the potential's median. Energies over the free gas include the strain of making room in a cell of fixed volume, which a surface would spare, and which can outweigh the bonds' own energies in a dense film or for a large molecule. At a metal, Y usually ends among several cations, of which M is only one and needn't be the nearest, so a film's different bonds can give much the same products. In a silicate X may have no second Si, so that the reaction there cuts no bridge between two Si. These reactions missed our thin check against measurements: the lowest energies of reaction were about 1.1 eV (530%) too low, the measured ones lay between our lowest and typical ones, and one of three orders was wrong. In small molecules all four functionals put such tops about 0.2 eV (15%) under CCSD(T)'s, so their agreement doesn't bound the error. A typical value is also unsure by about 0.2 eV (11 to 27%), from the choice of bonds. In films with a metal, a harder search moved values by up to 0.4 eV (about half their size), and a large molecule's typical ones by far more."], "members": [{"member": "Si–CH₃", "note": "It's over 3 bonds.", "r²SCAN+rVV10": 1.96, "r²SCAN": 1.98, "rev-vdW-DF2": 1.95, "PBE0-D3(BJ)": 2.06}, {"member": "Si–O", "note": "It's over 3 bonds. A doubt at one of them: The path's stretches weren't all joined by saddles' own descents, so it may have a further hump.", "r²SCAN+rVV10": 1.55, "r²SCAN": 1.57, "rev-vdW-DF2": 1.46, "PBE0-D3(BJ)": 1.55}], "agreement": {"margin": 0.1, "all methods": {"on_each_member's_sign": {"agree": 2, "disagree": 0}, "on_each_pair's_order": {"agree": 1, "disagree": 0}}, "r²SCAN against r²SCAN+rVV10": {"on_each_member's_sign": {"agree": 2, "disagree": 0}, "on_each_pair's_order": {"agree": 1, "disagree": 0}, "mean_difference": 0.02, "mean_absolute_difference_as_percent_of_the_mean_size": 1.1, "mean_absolute_difference_in_changes_between_members_as_percent_of_their_mean_size": 0.0}, "rev-vdW-DF2 against r²SCAN+rVV10": {"on_each_member's_sign": {"agree": 2, "disagree": 0}, "on_each_pair's_order": {"agree": 1, "disagree": 0}, "mean_difference": -0.05, "mean_absolute_difference_as_percent_of_the_mean_size": 2.8, "mean_absolute_difference_in_changes_between_members_as_percent_of_their_mean_size": 19.5}, "PBE0-D3(BJ) against r²SCAN+rVV10": {"on_each_member's_sign": {"agree": 2, "disagree": 0}, "on_each_pair's_order": {"agree": 1, "disagree": 0}, "mean_difference": 0.05, "mean_absolute_difference_as_percent_of_the_mean_size": 2.8, "mean_absolute_difference_in_changes_between_members_as_percent_of_their_mean_size": 24.4}}}, {"quantity": "a typical energy of reaction, in eV", "methods_and_checks": ["Plane-wave PAW DFT in VASP 6.6.1, at Γ, in periodic amorphous cells with no surface, which a learned potential quenched or annealed and DFT relaxed. The learned potential PET-MAD searched the bonds, and r²SCAN+rVV10 repeated a few. The other methods are single points at its structures. A molecule H–Y splits across a bond M–X, to give M–Y and X–H. It reacts, with no second one to help it, and energies have no zero-point term. A top is a path's highest saddle, and its barrier counts from the lowest minimum found before it, inside the film. A lowest value is among the few bonds that DFT repeated, and a typical one is a mean over about three near the potential's median. Energies over the free gas include the strain of making room in a cell of fixed volume, which a surface would spare, and which can outweigh the bonds' own energies in a dense film or for a large molecule. At a metal, Y usually ends among several cations, of which M is only one and needn't be the nearest, so a film's different bonds can give much the same products. In a silicate X may have no second Si, so that the reaction there cuts no bridge between two Si. These reactions missed our thin check against measurements: the lowest energies of reaction were about 1.1 eV (530%) too low, the measured ones lay between our lowest and typical ones, and one of three orders was wrong. In small molecules all four functionals put such tops about 0.2 eV (15%) under CCSD(T)'s, so their agreement doesn't bound the error. A typical value is also unsure by about 0.2 eV (11 to 27%), from the choice of bonds. In films with a metal, a harder search moved values by up to 0.4 eV (about half their size), and a large molecule's typical ones by far more."], "members": [{"member": "Si–CH₃", "note": "It's over 3 bonds.", "r²SCAN+rVV10": -1.0, "r²SCAN": -1.01, "rev-vdW-DF2": -0.92, "PBE0-D3(BJ)": -0.95}, {"member": "Si–O", "note": "It's over 3 bonds.", "r²SCAN+rVV10": 0.91, "r²SCAN": 1.18, "rev-vdW-DF2": 0.94, "PBE0-D3(BJ)": 0.94}], "agreement": {"margin": 0.1, "all methods": {"on_each_member's_sign": {"agree": 2, "disagree": 0}, "on_each_pair's_order": {"agree": 1, "disagree": 0}}, "r²SCAN against r²SCAN+rVV10": {"on_each_member's_sign": {"agree": 2, "disagree": 0}, "on_each_pair's_order": {"agree": 1, "disagree": 0}, "mean_difference": 0.13, "mean_absolute_difference_as_percent_of_the_mean_size": 14.7, "mean_absolute_difference_in_changes_between_members_as_percent_of_their_mean_size": 14.7}, "rev-vdW-DF2 against r²SCAN+rVV10": {"on_each_member's_sign": {"agree": 2, "disagree": 0}, "on_each_pair's_order": {"agree": 1, "disagree": 0}, "mean_difference": 0.055, "mean_absolute_difference_as_percent_of_the_mean_size": 5.8, "mean_absolute_difference_in_changes_between_members_as_percent_of_their_mean_size": 2.6}, "PBE0-D3(BJ) against r²SCAN+rVV10": {"on_each_member's_sign": {"agree": 2, "disagree": 0}, "on_each_pair's_order": {"agree": 1, "disagree": 0}, "mean_difference": 0.04, "mean_absolute_difference_as_percent_of_the_mean_size": 4.2, "mean_absolute_difference_in_changes_between_members_as_percent_of_their_mean_size": 1.0}}}]}